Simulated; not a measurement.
{"formula": "HgPtO2", "space_group": "R-3m", "property": "relaxed structure and formation energy", "method": {"name": "r²SCAN", "program": "our DFT code", "known_error": "On oxides and halides in our tests, it missed measured formation enthalpies by 0.07 eV per atom and volumes by 1% on average. Its competing phases and elements may have used any of our builds. Put on one zero, their energies agreed within 0.13 meV per atom in nine of ten, but about one magnetic run in fifty ended in another state."}, "notes": ["A learned potential took the relaxation's first steps, and DFT finished it. No distortion of lower symmetry was looked for, except any that an order of spins or orbitals brings, so the crystal may be unstable against one.", "The values with spin–orbit coupling rest on a further run, with no atom moved. All the others leave it out. In our tests on six compounds, our DFT code and VASP differed by 0.01 eV per atom on average in the coupling's effect on the formation energy.", "The hull is built from a list of measured and predicted phases of these elements, in the same method. Most of those were relaxed by a learned potential and then loosely by DFT, which in a few left the potential's cell as it was.", "In our tests the cohesive energies of 22 transition metals missed by 0.4 eV per atom on average, and a compound carries its elements' errors in proportion.", "The states at the Fermi level are averaged over about 0.1 eV.", "The formation energy is relative to solid Hg, fcc Pt and O₂ molecules.", "The relaxed crystal is itself among the listed phases, one from the Materials Project."], "structure": {"cell": {"a": 3.148, "c": 22.946}, "sites": [["Hg", "3a", 0, 0, 0], ["Pt", "3b", 0, 0, 0.5], ["O", "6c", 0, 0, 0.1257]], "relaxed_in": "r²SCAN", "before_relaxation": {"source": "a calculated one from the Materials Project", "space_group": "R-3m", "cell": {"a": 3.202, "c": 23.231}, "sites": [["Hg", "3a", 0, 0, 0], ["Pt", "3b", 0, 0, 0.5], ["O", "6c", 0, 0, 0.1258]]}}, "values": {"formation_energy_eV_per_atom": -0.41, "energy_above_hull_meV_per_atom": 124, "cohesive_energy_eV_per_atom": 3.37, "band_gap_eV": 0.0, "states_at_fermi_level_per_eV_per_atom": 0.35, "unenhanced_sommerfeld_coefficient_mJ_per_K2_per_mol_of_atoms": 0.82, "density_g_per_cm3": 10.82, "volume_Å3_per_atom": 16.41, "magnetic_order": "none", "formation_energy_with_spin_orbit_eV_per_atom": -0.42, "band_gap_with_spin_orbit_eV": 0.0, "states_at_fermi_level_with_spin_orbit_per_eV_per_atom": 0.35, "dimensions_of_bonding": 3, "is_polar": false, "nearest_neighbours_Å": {"Pt–O": 2.05, "Hg–O": 2.89}, "neighbours": {"Hg": "2 O at 2.89 Å and 6 Hg at 3.15 Å", "Pt": "6 O at 2.05 Å [PtO₆ octahedron, angles 79 to 101°]", "O": "3 Pt at 2.05 Å and 1 Hg at 2.89 Å"}, "shortest_distances_of_other_pairs_Å": {"Pt–Pt": 3.15}, "lowest_mixture_of_other_formulas": [{"formula": "HgPt3O6", "space_group": "Cmmm", "share_of_atoms": 0.735, "formation_energy_eV_per_atom": -0.631, "structure_is_by_analogy": true}, {"formula": "PtHg4", "space_group": "Im-3m", "share_of_atoms": 0.147, "formation_energy_eV_per_atom": -0.153, "structure_is_from": "the Materials Project"}, {"formula": "HgO", "space_group": "Pnma", "share_of_atoms": 0.118, "formation_energy_eV_per_atom": -0.403, "structure_is_from": "the Materials Project"}], "energy_above_that_mixture_meV_per_atom": 124}, "notes_on_the_results": {"notes": ["Through its 6 O, Pt shares edges with 6 Pt. That count leaves out Hg.", "Another structure of this formula, one from the Materials Project in space group C2/m, is level with the crystal, and has nearly the same volume.", "No lower state came from starting with parallel or opposed spins."]}, "run_times": {"relaxation_and_ground_state": ["The learned potential PET-MAD, first guess at the structure, which DFT may not use (4 atoms): 23 s on 4 vCPUs (Intel Xeon).", "Our DFT code, r²SCAN single point, 8 runs: from 5 s (4 atoms, 338 k-points, light settings) to 17 s (8 atoms, 196 k-points, spin-polarised, light settings) on 4 vCPUs (Intel Xeon), summing to 72 s.", "Our DFT code, r²SCAN relaxation (4 atoms, 722 k-points, 7 steps): 13 s on 4 vCPUs (Intel Xeon).", "Our DFT code, r²SCAN relaxation (4 atoms, 3,888 k-points, 6 steps): 7 s on 16 vCPUs (AMD EPYC).", "Our DFT code, r²SCAN single point with band energies (4 atoms, 784 k-points, bands at 324 k-points): 20 s on 4 vCPUs (Intel Xeon).", "Our DFT code, r²SCAN single point with density of states (4 atoms, 2,700 k-points): 23 s on 4 vCPUs (Intel Xeon).", "Our DFT code, r²SCAN+SOC single point with density of states (4 atoms, 2,700 k-points): 27 s on 16 vCPUs (Intel Xeon).", "Together these used 19 vCPU-minutes."]}}